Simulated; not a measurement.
{"material": "amorphous Si₈₂Al₁₁B₇ oxynitride with 80% N", "family": "silicate glasses and oxynitrides", "design": {"base": "Si", "second": "Al", "second_percent": 11, "third": "B", "third_percent": 7, "fourth": null, "fourth_percent": 0, "nitrogen": 80}, "nominal_atomic_percent": {"Al": 4.65, "B": 2.96, "N": 46.16, "O": 11.54, "Si": 34.68}, "method": "One cell of this glass, which learned potentials quenched from the melt and DFT then relaxed. One cell's values scatter about the glass's. Springs kept the hot anions from pairing. So fast a quench leaves more disorder than a real glass has, and the composition may really crystallise or unmix. VASP then calculated the cells in r²SCAN+rVV10 at one k-point, without spin. A cell counts as relaxed if no force is over 0.15 eV/Å. A learned potential proposes how the ions follow a strain or a field, and directions in which it slides are pinned. That can leave one cell's modulus a fifth too high. The moduli are Voigt's averages, an upper bound. Neighbours are counted within 1.32 times the cation's usual distance to its three nearest anions, and their means are over the cations. The mean bond length averages each kind of bond's median. The formation energy is from the elements' crystals and molecules, whose runs had their own cutoff and k-meshes, with no correction. The electrons' responses are plain r²SCAN's. The spectrum is of independent electrons on a finer mesh, with the empty bands raised by HSE06's shift. Tauc's line is fitted where α is 30,000 to 200,000 per cm, and no gap is given where it ends well below the cells' lowest transitions. The index is at 633 nm, from ε∞ in a finite field, with that spectrum's dispersion.", "check_against_measurements": {"summary": "Against measurements on dense films and bulk glasses of oxides and oxynitrides, this method's mean error, and its root-mean-square error in a change, were: density 1% low and 5% (45 cases); Young's modulus 18% low and 21% (29 cases); index 1% high and 3% (34 cases); dielectric constant κ 3% low and 37% (76 cases); Tauc gap 13% low and 23% (31 cases, and 1 with no value). Over amorphous materials of all sorts, they were 1% high and 2% for 50 bond lengths, and 1% high and 13% for 53 coordination numbers. No formation energy or thermal conductivity was compared.", "properties": {"density": {"bar": "met", "least_change_taken_as_resolved": "12%"}, "Young's modulus": {"bar": "missed, with an error in a change of 21% (23% among films), against a bar of 11% and 64% for predicting no change", "least_change_taken_as_resolved": "26%"}, "refractive index": {"bar": "missed, with an error in a change of 4.1% among films, against a bar of 3.5% and 19% for predicting no change", "least_change_taken_as_resolved": "7%"}, "dielectric constant κ": {"bar": "missed, with an error in a change of 37% (45% among films), against a bar of 15% and 90% for predicting no change", "least_change_taken_as_resolved": "45%"}, "Tauc gap": {"bar": "missed, with an error in a change of 23%, against a bar of 9% and 39% for predicting no change", "least_change_taken_as_resolved": "26%"}, "mean bond length": {"bar": "missed, with an error in a change of 2.7% among films, against a bar of 2% and 22% for predicting no change", "least_change_taken_as_resolved": "4%"}, "mean coordination number": {"bar": "missed, with an error in a change of 13% (15% among films), against a bar of 10% and 69% for predicting no change", "least_change_taken_as_resolved": "17%"}}}, "caution": "Some of these results are doubtful; see the notes after them.", "atoms_in_the_cell": {"Al": 5, "B": 3, "N": 48, "O": 12, "Si": 36}, "density_g_per_cm3": 2.584, "youngs_modulus_gpa": 173.653, "mean_coordination": 3.795, "mean_bond_length_angstrom": 1.722, "formation_energy_ev_per_atom": -1.34, "bulk_modulus_gpa": 113.39, "shear_modulus_gpa": 69.754, "failures": [], "structure_from_the_learned_potential": {"cubic_cell_side_angstrom": 10.941, "positions_angstrom": {"Al": [[4.347, 4.543, 4.751], [5.611, 9.948, 9.785], [4.908, 0.884, 5.73], [9.643, 7.335, 3.939], [9.607, 3.992, 3.237]], "B": [[8.739, 9.859, 10.82], [5.268, 3.137, 6.698], [1.813, 8.078, 5.12]], "N": [[7.923, 9.128, 6.606], [8.031, 0.186, 5.247], [2.934, 4.331, 0.94], [0.09, 4.07, 4.93], [6.122, 8.689, 8.727], [9.3, 9.328, 9.552], [4.008, 9.48, 10.683], [4.495, 7.758, 2.184], [9.575, 6.857, 5.683], [7.777, 4.538, 1.272], [4.356, 3.532, 3.173], [1.598, 2.749, 3.002], [9.332, 9.167, 3.754], [2.612, 3.959, 5.374], [5.627, 0.87, 9.509], [2.367, 8.205, 3.811], [1.269, 10.539, 10.497], [5.802, 3.94, 5.792], [9.489, 5.854, 2.943], [10.029, 3.118, 1.652], [10.06, 2.568, 7.379], [8.229, 2.973, 4.171], [5.876, 1.48, 4.259], [1.549, 9.298, 5.883], [9.938, 4.0, 9.921], [8.442, 4.534, 6.365], [7.535, 10.725, 10.849], [5.76, 1.555, 1.439], [10.118, 1.116, 9.721], [1.6, 4.972, 9.911], [6.72, 6.735, 6.479], [1.354, 2.241, 0.209], [4.58, 2.161, 7.231], [1.068, 1.365, 5.607], [7.005, 5.508, 3.991], [8.406, 6.958, 8.263], [6.636, 8.346, 4.213], [10.839, 5.25, 7.549], [2.413, 5.509, 3.295], [9.588, 9.657, 0.996], [8.065, 0.504, 2.628], [0.011, 0.48, 2.084], [5.959, 9.696, 1.749], [10.895, 10.708, 7.563], [10.925, 7.993, 7.781], [1.385, 6.761, 5.623], [7.98, 2.595, 10.045], [8.091, 0.537, 8.213]], "O": [[1.042, 9.091, 1.903], [3.303, 10.305, 2.226], [10.478, 6.678, 9.97], [7.219, 7.182, 1.858], [2.254, 7.024, 1.154], [1.359, 1.833, 8.489], [3.617, 2.865, 9.636], [3.427, 0.274, 5.195], [5.811, 10.821, 6.76], [3.253, 0.34, 8.855], [2.209, 9.057, 8.523], [4.599, 6.321, 4.743]], "Si": [[0.455, 2.134, 1.758], [7.258, 1.104, 9.679], [8.333, 6.203, 6.714], [6.172, 6.784, 4.892], [4.294, 1.591, 8.834], [0.966, 9.303, 7.484], [4.32, 9.344, 1.38], [7.838, 5.747, 2.395], [10.9, 5.227, 9.307], [9.437, 2.604, 9.082], [7.366, 4.164, 5.046], [7.992, 9.383, 4.891], [9.709, 7.764, 8.978], [9.591, 10.768, 8.68], [8.836, 3.622, 0.402], [7.09, 8.0, 7.644], [6.796, 0.24, 1.478], [0.003, 6.748, 6.666], [2.837, 3.936, 2.59], [6.17, 8.208, 2.55], [1.625, 5.257, 4.846], [7.401, 10.747, 6.825], [1.896, 10.816, 5.061], [2.403, 3.415, 10.52], [2.164, 5.688, 0.36], [5.292, 2.189, 2.852], [9.443, 10.454, 2.547], [0.315, 10.143, 0.916], [2.026, 9.742, 3.052], [0.391, 1.406, 7.194], [7.599, 1.36, 4.093], [0.845, 1.177, 9.925], [3.04, 7.047, 2.755], [2.736, 9.999, 9.728], [10.08, 4.052, 6.508], [1.421, 2.839, 4.764]]}}, "structure_relaxed_by_dft": {"cubic_cell_side_angstrom": 10.949, "positions_angstrom": {"Al": [[4.328, 4.542, 4.78], [5.679, 10.002, 9.867], [4.914, 0.857, 5.735], [9.637, 7.384, 3.943], [9.662, 3.95, 3.329]], "B": [[8.711, 9.842, 10.824], [5.237, 3.131, 6.697], [1.816, 8.086, 5.115]], "N": [[7.937, 9.163, 6.627], [8.042, 0.206, 5.26], [2.97, 4.328, 0.921], [0.07, 4.047, 4.918], [6.16, 8.706, 8.776], [9.288, 9.325, 9.551], [4.056, 9.5, 10.679], [4.48, 7.781, 2.202], [9.55, 6.836, 5.679], [7.907, 4.68, 1.194], [4.362, 3.546, 3.195], [1.625, 2.738, 2.998], [9.319, 9.189, 3.762], [2.597, 3.968, 5.384], [5.641, 0.906, 9.505], [2.337, 8.207, 3.794], [1.284, 10.528, 10.506], [5.79, 3.954, 5.82], [9.419, 5.828, 3.026], [10.07, 3.157, 1.689], [10.082, 2.556, 7.386], [8.214, 2.98, 4.156], [5.879, 1.473, 4.267], [1.573, 9.306, 5.885], [9.989, 3.999, 9.917], [8.443, 4.518, 6.369], [7.475, 10.695, 10.844], [5.769, 1.593, 1.447], [10.149, 1.096, 9.734], [1.647, 4.968, 9.878], [6.707, 6.751, 6.511], [1.37, 2.235, 0.208], [4.546, 2.137, 7.203], [1.077, 1.352, 5.599], [6.978, 5.508, 4.013], [8.407, 6.972, 8.267], [6.627, 8.358, 4.253], [10.846, 5.244, 7.539], [2.398, 5.511, 3.274], [9.565, 9.68, 0.983], [8.062, 0.516, 2.626], [0.006, 0.487, 2.066], [5.935, 9.736, 1.801], [10.911, 10.703, 7.567], [10.915, 7.998, 7.755], [1.359, 6.762, 5.599], [8.05, 2.582, 10.12], [8.109, 0.569, 8.233]], "O": [[0.997, 9.076, 1.896], [3.248, 10.313, 2.191], [10.512, 6.673, 9.954], [7.192, 7.209, 1.908], [2.283, 7.025, 1.122], [1.37, 1.819, 8.488], [3.62, 2.857, 9.62], [3.445, 0.273, 5.138], [5.822, 10.807, 6.777], [3.266, 0.321, 8.845], [2.209, 9.041, 8.537], [4.584, 6.315, 4.764]], "Si": [[0.482, 2.137, 1.755], [7.27, 1.127, 9.705], [8.307, 6.179, 6.733], [6.141, 6.804, 4.929], [4.29, 1.584, 8.819], [0.978, 9.3, 7.482], [4.306, 9.365, 1.385], [7.78, 5.773, 2.438], [0.01, 5.224, 9.293], [9.483, 2.584, 9.093], [7.35, 4.144, 5.067], [7.983, 9.415, 4.905], [9.734, 7.769, 8.983], [9.606, 10.769, 8.686], [8.938, 3.632, 0.396], [7.122, 8.022, 7.647], [6.781, 0.254, 1.493], [0.003, 6.738, 6.656], [2.847, 3.943, 2.575], [6.134, 8.247, 2.591], [1.62, 5.261, 4.827], [7.419, 10.786, 6.841], [1.908, 10.818, 5.043], [2.414, 3.409, 10.516], [2.242, 5.695, 0.306], [5.276, 2.191, 2.872], [9.441, 10.473, 2.539], [0.299, 10.144, 0.903], [1.982, 9.737, 3.041], [0.404, 1.389, 7.194], [7.599, 1.362, 4.092], [0.872, 1.16, 9.935], [3.011, 7.059, 2.732], [2.758, 9.994, 9.732], [10.091, 4.032, 6.516], [1.433, 2.827, 4.758]]}}, "notes_on_the_results": {"known_limit": "Over the 6 cells of amorphous Si₈₂Al₁₁B₇ oxynitride with 80% N, 4 of the 18 B atoms have only two neighbours. The learned potential's fast quench often leaves such atoms, so boron's coordination here, and the properties that depend on it, needn't be a real glass's."}, "run_times": ["melt and quench on the learned potential PET-MAD-S 1.6 (with VASP's single points, to correct its pressure), 6 runs (97 to 104 atoms): 7,798 to 9,230 s each on 4 vCPUs (AMD EPYC).", "r²SCAN+rVV10 relaxation in VASP, 6 runs (97 to 104 atoms): 205 to 11,922 s each on 16 vCPUs (AMD EPYC, Intel Xeon).", "r²SCAN response to a field in VASP, 4 runs (97 to 104 atoms): 356 to 1,085 s each on 16 vCPUs (AMD EPYC, Intel Xeon).", "r²SCAN+rVV10 force constants in VASP, 4 runs (97 to 104 atoms): 474 to 814 s each on 16 vCPUs (AMD EPYC, Intel Xeon).", "r²SCAN+rVV10 elastic constants in VASP, 6 runs (97 to 104 atoms): 443 to 4,934 s each on 16 vCPUs (AMD EPYC, Intel Xeon).", "HSE06 levels in VASP, 4 runs (97 to 104 atoms): 60 to 140 s each on 16 vCPUs (AMD EPYC, Intel Xeon).", "r²SCAN optical spectrum in VASP, 4 runs (97 to 104 atoms): 349 to 662 s each on 16 vCPUs (AMD EPYC, Intel Xeon)."]}